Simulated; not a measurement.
{"defect": "interstitial Ga", "place": "2.3 Å into the amorphous InGa₃Zn₂O₈ from interface 1, amorphous InGa₃Zn₂O₈ under amorphous Al₂O₃", "stack": "amorphous Al₂O₃ on amorphous InGa₃Zn₂O₈", "series": ["interstitial Ga in a stack of amorphous Al₂O₃ on amorphous InGa₃Zn₂O₈, by its depth at interface 1, amorphous InGa₃Zn₂O₈ under amorphous Al₂O₃"], "model": "The clean cell has 270 atoms and is 11.0 × 11.0 Å in the plane. It repeats 14 Å of amorphous InGa₃Zn₂O₈ and 11 Å of amorphous Al₂O₃, with no vacuum. The periodic stack has 14 Å of amorphous InGa₃Zn₂O₈ and 11 Å of amorphous Al₂O₃, with two abrupt interfaces and no hydrogen. Both glasses were melted and quenched together, with walls to keep their cations from mixing, on the learned potential NEP89, and then annealed on the learned potential PET-MAD, while a restraint kept the layers from polarising along the normal. This one was chosen from 8 that r²SCAN relaxed, by their energies, gaps, built-in fields and odd coordinations. It was quenched as InGaZnO₄, and Ga then replaced half of the In, evenly in depth and on the sites with fewer neighbours. r²SCAN aged it by keeping whichever of 1022 local disturbances lowered it, and relaxed its atoms and its period at a fixed area. The glass rearranged on that replacement, with atoms moving by up to 2.2 Å, so a site may have other neighbours than in the InGaZnO₄ stack. It is one model of many possible local structures.", "method": "Plane-wave PAW DFT in our DFT code, with waves that fade out about a cutoff of 510 eV and end at 561, the one k-point (¼, ¼, ¼) and 0.01 eV of Gaussian smearing. The meta-GGA r²SCAN and the screened hybrid HSE06 each relaxed all the atoms, at a fixed lattice. The learned potential PET-MAD, which knows no charge, relaxed 80 starts near this site and proposed 32 forms. Rough neutral single points, and then the relaxed states' orbitals, suggested which charges could be stable with the Fermi level between about 0.0 and 3.1 eV on HSE06's scale below. No charge past ±4 was tried, nor past ±2 in a cell that differs from the clean one only by an O atom or an added H. r²SCAN relaxed the likeliest forms, and some that were built by rule, with the charge +3, +2, +1 or 0. In each charge that it held, it also relaxed any new form among the lowest two that another learned potential found from those forms and 32 or more distortions. That search had two rounds, whose starts and forms are counted together, repeats included. The second had more and other distortions, and handed up to twice as many forms to r²SCAN. HSE06 relaxed the lowest of them and further starts, with the charge +3 or +2. Each charge's lowest state was then solved again, in every functional, with a free spin and a search for lower electronic states. A charge counts only if it stays at the defect. Its periodic images are removed by this study's own solution of Komsa and Pasquarello's model, with a Gaussian charge and a fitted dipole between layers of calculated permittivity, lined up at the far atoms. As a check, HSE06 relaxed each state again in a cell of twice the area, without that search. A layer's band edges are calculated apart, in the same functional on a k-mesh, and lined up by the potential at its inner atoms. They are the bulk material's, and lack a thin layer's confinement, though a monolayer's are those of the lone sheet. A crystal's have r²SCAN's shift from spin–orbit coupling, which nothing else has, and a glass's lie in the tails of its bands. No energy has vibrations or temperature.", "known_errors": "Against 10 measured levels of dangling bonds at Si and SiC under SiO₂, HSE06 was 0.58 eV off on average (28% of the gap). That failed our check, as it did no better between like cases than predicting no change. On Si its +1/0 levels were on average 0.31 eV too low (28%), and its 0/−1 levels 0.13 eV too high (12%). On SiC those of a C adatom over a second-layer C, which may not be the measured centre, were 2.01 eV too high (62%). Against 46 measured levels of main-group defects in bulk crystals, placed in the middle of such stacks' channels, HSE06 gave a value for 43, and was 0.13 eV off on average (7% of the gap). That missed our marks, but beat predicting no change between like cases. Against 24 measured levels of transition metals placed likewise, HSE06 was 0.18 eV off on average (13% of the gap). That passed our check. Against 9 measured levels in insulators, which are less surely assigned, HSE06 gave a value for 7, and was 0.54 eV off on average (8% of the insulator's calculated gap), mostly too low. That missed our marks, but beat predicting no change between like cases. Against 36 measured valence offsets at insulators, HSE06 was 0.73 eV off on average (36% of their size), mostly too low. That missed our marks, but beat predicting no change between like cases. HSE06's isotropic hyperfine couplings were a median of 22% from 9 measured ones. That missed our marks, but beat predicting no change between like cases. A 4×4 k-mesh moved r²SCAN's formation energies of seven defects by up to 0.03 eV (about 1%) in a stack on Si that is 12 Å wide, and a Si vacancy's by 0.18 eV (about 5%) in one of 11 Å. The search for forms had one round unless the method says two, and it can miss a lower one, above all in a glass. After one round, a harder search put some charge over 0.1 eV lower in r²SCAN in 18 of 70 random defects, by 0.55 eV on average (19% of those formation energies) and up to 1.3. After two, a third round did so in 8 of 50 others, by 0.47 eV on average (23% of those formation energies) and up to 1.0. A state with fewer than two unpaired electrons had our DFT code's light search for lower electronic states, and its standard one lowered none of 180 such states. In 139 defects, VASP's r²SCAN levels on the same structures differed by 0.02 eV on average (0.8% of the first layer's HSE06 gap).", "notes": ["In HSE06's charge +3 the stack has rebonded well beyond the defect, and an atom over 5 Å away has moved by over 1 Å. Its energy and levels include that rearrangement.", "In HSE06's charge +3 the atoms that have moved or rebonded reach nearly or right across the cell, so that form may need its own periodic images. ", "In HSE06 the far atoms' potential fits the model of charge +3 poorly, so its correction is less sure.", "None of the other charges that were tried gave HSE06 a deep level in that range. This cell can't show a shallow level.", "In HSE06 the valence band of amorphous Al₂O₃ reaches into the gap of amorphous InGa₃Zn₂O₈, to 0.25 eV, so a level or a Fermi level under that lies in that band."], "conventions": "Edges, levels and orbitals count from each functional's own valence edge of amorphous InGa₃Zn₂O₈, where that layer comes nearest to the defect. A formation energy has the Fermi level there, and exchanges atoms with α-Ga. A solid element has its r²SCAN structure, a dense k-mesh, and no spin unless it's Cr, Mn, Fe, Co or Ni. A hybrid's energy for a metal is a doubtful zero, as the program often warned there of an unstable state, and its search lowered Co and Ni by 0.1 to 0.3 eV an atom. Atoms keep their numbers in the clean stack. The near atoms' places count from the defect's centre, with z across the layers. Each is at its periodic image nearest that, so a bond may cross the cell's edge. An IAO charge is an atom's charge in our DFT code's intrinsic atomic orbitals.", "band_edges_eV": {"HSE06": {"amorphous InGa₃Zn₂O₈": {"valence": 0.0, "conduction": 2.86}, "amorphous Al₂O₃": {"valence": 0.25, "conduction": 5.68}}, "HISS": {"amorphous InGa₃Zn₂O₈": {"valence": 0.0, "conduction": 3.81}, "amorphous Al₂O₃": {"valence": 0.19, "conduction": 6.69}}, "TASK": {"amorphous InGa₃Zn₂O₈": {"valence": 0.0, "conduction": 2.71}, "amorphous Al₂O₃": {"valence": 0.14, "conduction": 6.26}}, "r²SCAN": {"amorphous InGa₃Zn₂O₈": {"valence": 0.0, "conduction": 1.71}, "amorphous Al₂O₃": {"valence": 0.18, "conduction": 4.55}}}, "lowest held charges as the Fermi level rises through the gap of amorphous InGa₃Zn₂O₈": {"HSE06": ["+3"], "HISS": ["+3"], "TASK": ["+3"], "r²SCAN": ["+3"]}, "charge_states": [{"charge": "+3", "formation_energy_eV": {"HSE06": -9.25, "HISS": -11.04, "r²SCAN": -6.49}, "in_HSE06": {"net_spin_moment_mu_B": 0, "atoms": [{"atom": "Ga271", "bonds_angstrom": {"O112": 1.83, "O138": 1.842, "O75": 1.856, "O216": 1.956}, "bond_angles_degrees": [85.6, 97.0, 99.5, 111.2, 113.0, 146.2], "iao_charge": 1.05}, {"atom": "Ga14", "bonds_angstrom": {"O264": 1.791, "O84": 1.813, "O115": 1.947, "O260": 1.975}, "bond_angles_degrees": [82.3, 108.3, 109.9, 114.5, 117.3, 119.7], "iao_charge": 1.11, "iao_charge_in_the_clean_stack": 1.12}, {"atom": "O138", "bonds_angstrom": {"Ga271": 1.842, "Zn59": 1.9, "Ga3": 1.979}, "bond_angles_degrees": [108.5, 114.8, 123.5], "iao_charge": -0.93, "iao_charge_in_the_clean_stack": -0.92}, {"atom": "Ga25", "bonds_angstrom": {"O122": 1.859, "O225": 1.893, "O229": 1.897, "O106": 1.944}, "bond_angles_degrees": [86.7, 99.3, 103.5, 116.9, 118.7, 120.6], "iao_charge": 1.16, "iao_charge_in_the_clean_stack": 1.15}, {"atom": "O117", "bonds_angstrom": {"Ga8": 1.856, "Ga7": 2.023, "In31": 2.209}, "bond_angles_degrees": [103.8, 123.7, 132.1], "iao_charge": -0.79, "iao_charge_in_the_clean_stack": -0.8}, {"atom": "In36", "bonds_angstrom": {"O206": 2.1, "O245": 2.113, "O261": 2.139, "O242": 2.157, "O70": 2.412}, "iao_charge": 1.23, "iao_charge_in_the_clean_stack": 1.21}, {"atom": "O75", "bonds_angstrom": {"Ga271": 1.856, "Ga6": 1.979, "Zn56": 2.097}, "bond_angles_degrees": [107.5, 108.7, 117.9], "iao_charge": -0.87, "iao_charge_in_the_clean_stack": -0.94}, {"atom": "Zn41", "bonds_angstrom": {"O248": 1.943, "O258": 2.031, "O132": 2.084, "O266": 2.124}, "bond_angles_degrees": [81.0, 81.4, 95.0, 102.1, 105.7, 171.9], "iao_charge": 1.54, "iao_charge_in_the_clean_stack": 1.53}], "new_bonds_angstrom": {"Ga3–O103": 2.09, "Ga7–O117": 2.02, "Ga11–O264": 1.94, "Ga14–O115": 1.95, "Ga29–O104": 2.27, "O75–Ga271": 1.86, "O97–Al187": 1.95, "O98–Al182": 2.15, "O112–Ga271": 1.83, "O138–Ga271": 1.84, "Al150–O236": 1.89, "Al157–O230": 2.23, "Al178–O199": 1.92, "O216–Ga271": 1.96}, "broken_bonds_angstrom": {"Ga14–O138": 3.99, "Ga25–O117": 2.68, "In36–O75": 2.77, "Zn41–O103": 2.49, "Zn59–O112": 3.37, "Al150–O199": 2.95, "Al180–O230": 2.58, "Al187–O249": 2.5}, "largest_move_of_a_host_atom_angstrom": {"within 5 Å": 1.22, "beyond": 1.22}, "included_correction_for_periodic_images_eV": 0.36, "near_atoms_angstrom": {"Ga271": [0.0, 0.0, 0.0], "O112": [1.73, -0.22, 0.55], "O138": [-0.7, 1.64, 0.45], "O75": [0.24, -0.14, -1.83], "O216": [-0.48, -0.93, 1.65], "Al179": [1.42, -0.44, 2.29], "Zn59": [0.65, 2.96, 0.22], "Ga6": [-1.41, 0.53, -2.71], "Zn47": [-2.32, -0.29, 2.1], "O246": [-3.15, 0.15, 0.41], "Zn56": [2.06, 0.76, -2.35], "Ga3": [-2.59, 1.91, -0.06], "O85": [-2.29, -1.05, -2.04], "In31": [2.71, -2.06, 0.07], "O266": [-2.04, 2.07, -1.83], "O62": [0.99, 1.18, 3.09], "Ga11": [-0.23, -2.98, 2.01], "O106": [1.62, -2.41, 2.16], "O206": [2.94, -1.15, -2.16], "O70": [1.68, -3.44, -1.14], "In36": [1.46, -2.22, -3.21], "O245": [-0.47, -3.03, -2.91], "O84": [1.68, 4.13, 1.29], "O260": [-0.72, 3.38, 3.4], "O258": [-2.97, 0.74, -4.01], "Ga14": [0.69, 4.6, 2.74], "Zn41": [-3.7, 2.41, -3.11], "O117": [3.89, -3.73, 0.9], "O264": [0.05, -4.73, 2.8], "Ga25": [2.81, -3.4, 3.34], "O242": [2.18, -1.54, -5.13], "O132": [-2.34, 3.71, -4.0], "O261": [2.01, -4.24, -3.64], "O115": [1.59, 4.02, 4.37], "Ga8": [-5.43, -2.99, 1.18], "O122": [1.68, -3.99, 4.69], "Ga7": [3.48, 5.3, 1.14], "O229": [4.07, -2.44, 4.38], "O225": [3.09, -5.23, 2.92], "O248": [-5.38, 2.68, -4.06]}}, "higher_forms_without_the_electronic_search": {"r²SCAN": [{"eV_higher": 1.23, "net_spin_moment_mu_B": 0, "new_bonds_angstrom": {"Ga3–O103": 2.02, "Ga29–O104": 2.13, "Ga29–O261": 2.25, "Ga34–O135": 2.07, "Ga39–O72": 2.15, "In40–O246": 2.35, "O75–Ga271": 1.88, "O112–Ga271": 1.88, "O216–Ga271": 1.87, "O266–Ga271": 1.88}, "broken_bonds_angstrom": {"Ga24–O132": 3.14, "Ga25–O106": 2.9, "In31–O112": 2.87, "Ga32–O135": 2.65, "In38–O266": 3.07, "Zn56–O75": 2.34, "Al179–O216": 2.79}}, {"eV_higher": 1.45, "net_spin_moment_mu_B": 0, "new_bonds_angstrom": {"Ga3–O103": 2.04, "Ga29–O261": 2.26, "Ga39–O72": 2.19, "Zn56–O224": 2.18, "Zn56–O241": 2.01, "Zn59–O90": 1.97, "Zn59–O105": 2.1, "O75–Ga271": 1.82, "O112–Ga271": 1.86, "O138–Ga271": 1.83, "O216–Ga271": 1.98}, "broken_bonds_angstrom": {"Ga25–O106": 2.39, "In33–O224": 2.73, "In36–O75": 3.16, "Zn41–O103": 2.45, "Zn56–O90": 2.7, "Zn56–O206": 2.73, "Zn59–O138": 3.49, "Zn59–O241": 3.3}}]}}], "charges_tried_and_not_held": {"HSE06": {"+2": "an electron lay in the stack's own empty states, wholly or in part"}, "r²SCAN": {"0": "an electron lay in the stack's own empty states, wholly or in part"}}, "agreement_of_the_functionals": {"formation_energies_of_one_sign": "1 of 1"}, "run_times": ["r²SCAN relaxation in our DFT code, 23 runs (270 to 271 atoms): 85 to 1,024 s each on 16 vCPUs (AMD EPYC, Intel Xeon, Intel Xeon 6975P-C).", "search of the defect's forms with the learned potential PET-MAD, 2 runs (271 atoms): 344 to 561 s each on 16 vCPUs (AMD EPYC).", "r²SCAN single point with a search for lower states in our DFT code, 2 runs (270 to 271 atoms): 137 to 162 s each on 16 vCPUs (AMD EPYC).", "r²SCAN rough single points on the proposed forms in our DFT code, 8 runs (271 atoms): 111 to 375 s each on 16 vCPUs (AMD EPYC, Intel Xeon, Intel Xeon 6975P-C).", "relaxations with a learned potential, and not DFT, 2 runs (271 atoms): 11 to 22 s each on one shared H100.", "HSE06 relaxation in our DFT code, 2 runs (270 to 540 atoms): 25 to 29 s each on one H200.", "HSE06 single point with a search for lower states in our DFT code, 2 runs (270 to 271 atoms): 588 to 648 s each on 32 vCPUs (AMD EPYC).", "HSE06 relaxation in our DFT code (271 atoms): 580 s on 16 vCPUs (Intel Xeon).", "HSE06 relaxation in our DFT code (271 atoms): 916 s on 32 vCPUs (AMD EPYC).", "HISS single point with a search for lower states in our DFT code (271 atoms): 55 s on one H100.", "HISS single point with a search for lower states in our DFT code (270 atoms): 559 s on 32 vCPUs (AMD EPYC).", "TASK single point with a search for lower states in our DFT code (271 atoms): 17 s on one H100.", "TASK single point with a search for lower states in our DFT code (270 atoms): 145 s on 16 vCPUs (AMD EPYC).", "r²SCAN relaxation in our DFT code (270 atoms): 19 s on one H100.", "HSE06 relaxation in our DFT code (541 atoms): 68 s on one H100."]}